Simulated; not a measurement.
{"formula": "CeRhGe", "space_group": "Pnma", "property": "electric field gradients and quadrupole couplings", "method": {"name": "r²SCAN", "program": "dft", "known_error": "In our tests on 74 crystals, none a known magnet or with a U, 83 quadrupole couplings lay typically 10% from the measured ones, but small ones can be far off, and in four salts with nearly degenerate d orbitals Fe's Mössbauer splittings were mostly 1.6 to 3 times too large."}, "notes": ["The gradients are for atoms at rest. Vzz is the tensor's principal value of largest size. A coupling is the size of eQVzz/h, for the isotope's tabulated quadrupole moment Q (Stone, IAEA, INDC(NDS)-0833, 2021).", "Spin–orbit coupling is left out, which can move the gradients at and beside Ce. In our tests it moved some heavy elements' by next to nothing, and Bi's in Bi₂Se₃ by over half.", "The gradients are those of the magnetic state, whose order, uneven filling of the orbitals or slight distortion can give a site a gradient or an asymmetry that the structure's symmetry forbids. Where it makes a site's atoms differ, the largest is given. An NQR line leaves out the hyperfine field of that order, which would split it.", "The remaining notes are on the crystal's structure and ground state.", "A real form can lie above another if it is made at high pressure or temperature. DFT can also misrank two forms, as r²SCAN puts rutile above anatase, and hcp Co above bcc.", "r²SCAN leaves the 4f electron of trivalent Ce at the Fermi level, which can make an insulator a metal. A partly filled 4f shell has several states in r²SCAN, and a calculation can end in one that is up to 0.1 eV per atom above the lowest.", "r²SCAN can give a metal moments that are too large, or that the real one lacks, and can choose the wrong order."], "caution": "Some of these results are doubtful; see the notes after them.", "structure": {"cell": {"a": 7.481, "b": 4.453, "c": 7.023}, "sites": [["Ce", "4c", 0.0147, 0.25, 0.1724], ["Rh", "4c", 0.3657, 0.25, 0.9318], ["Ge", "4c", 0.1982, 0.25, 0.6122]], "relaxed_in": "r²SCAN", "starting_structure": "a measured one from the Crystallography Open Database"}, "values": {"sites": {"Ce": {"Vzz_1e21_V_per_m2": null}, "Rh": {"Vzz_1e21_V_per_m2": -2.13, "asymmetry": 0.8}, "Ge": {"Vzz_1e21_V_per_m2": -4.81, "asymmetry": 0.77, "Vzz_axis": "towards a neighbouring Rh", "isotope": "73Ge", "quadrupole_coupling_size_MHz": 22.8, "highest_NQR_line_MHz": 3.61}}}, "ground_state": {"method": "r²SCAN", "program": "dft", "energy_above_hull_meV_per_atom": 25, "magnetic_order": "antiferromagnetic", "kind_of_order_is_decided_in_this_method": false}, "notes_on_the_results": {"notes": ["In 10²¹ V/m², Vzz comes out as +10.3 (asymmetry 0.73) at Ce. That isn't given as a value, since the f shell may be partly filled, and this calculation can't be relied on for which of its orbitals are filled.", "By Löwdin's projections, Ge's p orbital along the axis of Vzz holds 1.00 electrons, and the two across it 0.94 each on average. These counts move charge from anions to cations, so they compare only between sites with like neighbours, and to about 0.03 electron. In our tests an imbalance of under 0.2 electron followed the gradient poorly.", "At Rh, a coarser mesh of k-points may change the gradient by up to a quarter, or by 0.04 × 10²¹ V/m² where it is small.", "Where the asymmetry is near 1, Vzz's sign and axis say little.", "The remaining notes are on the crystal's structure and ground state.", "Started from a learned potential's guess instead, DFT relaxes the crystal into another form, with space group Pnma and 19.77 Å³ per atom, which is 3 meV per atom lower.", "The crystal lies 25 meV per atom above another structure of this formula, one from Alexandria in space group Pmmn."]}, "run_times": {"this_property": ["r²SCAN single point with electric field gradients, 2 runs (12 atoms, spin-polarised): 5.5 min (400 k-points) and 11 min (840 k-points) on 16 vCPUs (AMD EPYC).", "r²SCAN single point (12 atoms, 400 k-points, spin-polarised): 4.8 min on 16 vCPUs (AMD EPYC).", "Together these used 5.7 vCPU-hours."]}}